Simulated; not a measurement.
{"formula": "Tl5I2Cl3", "space_group": "C2/m", "property": "refractive index and optical absorption", "method": {"name": "r²SCAN+rVV10 by independent particles, moved to HSE06's gap, without excitons, local fields, phonons or spin–orbit coupling", "program": "dft", "known_error": "In our tests on 54 crystals with direct gaps over 1.2 eV, it missed the refractive index measured below the gap by 3% on average, while Abbe numbers were about a quarter too high, and absorption near the edge was often only half the measured."}, "notes": ["If p, d or f levels of Tl and I form a band edge, spin–orbit coupling mixes them, which can shrink the spread between polarisations.", "The onsets share the error of HSE06's gap. In our tests on ten halides of Tl or Pb, HSE06 without spin–orbit coupling missed the measured gap by 0.3 eV on average, either way.", "In our tests on five halides of Tl or Pb, HSE06's gap with the coupling was 0.4 to 1.0 eV narrower than the measured one.", "Coordinates of k are in the reciprocal axes of the conventional cell.", "The remaining notes are on the crystal's structure and ground state.", "Without spin–orbit coupling, the gap in r²SCAN+rVV10 of a halide of Tl or Pb is typically about 10% too narrow.", "With spin–orbit coupling a gap in r²SCAN+rVV10 is usually too narrow, so it needn't be nearer the real one than the gap without."], "caution": "Some of these results are doubtful; see the notes after them.", "values": {"refractive_index_at_long_wavelengths": 2.22, "electronic_permittivity": 4.95, "refractive_index_at_589_nm": 2.36, "refractive_index_at_589_nm_by_polarisation": {"at 19° from c": 2.34, "at 55° from a": 2.37, "along b": 2.38}, "birefringence_at_long_wavelengths": 0.028, "birefringence_at_589_nm": 0.035, "abbe_number": null, "onset_of_direct_absorption_at_1_per_μm_eV": 2.83, "onset_above_band_gap_eV": 0.12, "onset_of_direct_absorption_at_10_per_μm_eV": 3.65, "direct_absorption_at_589_nm_per_μm": 0, "efficiency_of_an_ideal_solar_cell_0.5_μm_thick_by_direct_absorption_percent": 6.3}, "structure": {"cell": {"a": 16.591, "b": 4.673, "c": 11.465, "beta": 125.59}, "sites": [["Tl", "2a", 0, 0, 0], ["Tl", "4i", 0.0894, 0, 0.4219], ["Tl", "4i", 0.2929, 0, 0.1961], ["I", "4i", 0.3446, 0, 0.7353], ["Cl", "2d", 0, 0.5, 0.5], ["Cl", "4i", 0.1183, 0, 0.8651]], "relaxed_in": "r²SCAN+rVV10", "starting_structure": "a calculated one from the Alexandria database"}, "ground_state": {"method": "r²SCAN+rVV10", "program": "dft", "energy_above_hull_meV_per_atom": 41, "magnetic_order": "none"}, "notes_on_the_results": {"notes": ["Every transition is moved up by 0.36 eV, which makes the least direct gap 2.71 eV, as in HSE06. That is also its band gap.", "The transition across r²SCAN+rVV10's least direct gap, at the zone-boundary point k = (0, 0, 0.5), is allowed: its Kane energy 2|p|²/m is 1.23 eV, as a mean over polarisations.", "Some polarisation reaches 1 per μm at 2.76 eV, and at 3.41 eV all of them do, a spread of 0.65 eV. The first polarisation lies nearly perpendicular to the bc plane and the last along b, 90° apart.", "Up to 10 eV, the mean ε₂, smoothed by 0.1 eV, has a peak of 8.6 at 5.7 eV.", "The mean index rises by 0.1256 from 656 to 486 nm, for an Abbe number of 10.9, which doesn't count, since the crystal absorbs at or near those wavelengths.", "Sunlight (AM1.5G) offers 3.9 mA/cm² above the band gap of 2.71 eV, of which a film 500 nm thick on a mirror, with no reflection at its front, absorbs 2.9. With only the radiative loss of a perfect absorber with that gap, a film's efficiency would be 6.3%.", "Spin–orbit coupling, which is left out, narrows the least direct gap by 0.26 eV, and may move the onsets by as much."]}, "run_times": {"this_property": ["HSE06 single point with band energies (10 atoms, 30 k-points, bands at 5 k-points): 40 s on 16 vCPUs (Intel Xeon).", "r²SCAN+rVV10 single point with independent-particle optics (10 atoms, 48 k-points, 12-point k-mesh for the optics, 122 bands, k·p interpolation between the k-points): 51 s on 4 vCPUs (Intel Xeon).", "r²SCAN+rVV10 single point with independent-particle optics (10 atoms, 48 k-points, 1 k-point for the optics, 21 empty bands): 30 s on 4 vCPUs (Intel Xeon).", "Together these used 16 vCPU-minutes."]}}